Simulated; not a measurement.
{"formula": "Zn7In", "space_group": "Fm-3m", "property": "orbital make-up of the electronic states", "method": {"name": "r²SCAN, with Löwdin's projections of the states", "program": "our DFT code", "known_error": "In our tests on 61 crystals, our DFT code and VASP agreed within 0.05 eV on a centre and 1 point on a share nine times in ten, but another choice of orbitals often changes a share by 10 to 60% of itself, and typically moves a centre by 0.1 eV, or by 0.3 for an early metal's d and 0.7 for a metal's p."}, "notes": ["Our DFT code projects the states on free atoms' orbitals, made orthogonal by Löwdin's method, and our own script averages over energy, so counts and shares are approximate.", "A shell's centre is the mean energy of the middle 80% of its filled states, over all its element's atoms, and its marks are the means around their 10% and 90% points. Its count includes its share of the bonds, so a formally empty shell has one too.", "In our tests against measurement (in arXiv:1505.05245 and arXiv:2007.11150), r²SCAN put the d states of Zn and Cd 1.6 to 3.2 eV too high.", "Energies are from the Fermi level, and states are counted down to −17 eV. A shell may have gaps between its marks, so its centre is a mean and needn't be a level. Weight in a distant band can pull a mark far out, and the centre too.", "Densities of states are of both spins, and are converged to about 5%, except beside narrow peaks and in dips. Those at the Fermi level are averaged over about 0.1 eV, so beside a steep edge they take in its tail.", "These states are calculated without spin–orbit coupling, which would split In 5p."], "caution": "Some of these results are doubtful; see the notes after them.", "values": {"filled_shells": {"Zn 3d": {"electrons_per_atom": 10.0, "centre_eV": -7.79, "lower_mark_eV": -8.3, "upper_mark_eV": -7.3}, "In 5s": {"electrons_per_atom": 1.6, "centre_eV": -6.47, "lower_mark_eV": -10.0, "upper_mark_eV": -1.4}, "In 5p": {"electrons_per_atom": 3.4, "centre_eV": -4.5, "lower_mark_eV": -8.4, "upper_mark_eV": -1.0}}, "states_at_the_fermi_level_per_eV_per_atom": 0.31, "mean_states_per_eV_per_atom_in_ranges_from_the_fermi_level": {"−1.5 to 0 eV": 0.31, "−0.3 to 0 eV": 0.29, "0 to 0.3 eV": 0.28, "0 to 1.5 eV": 0.28}, "shares_at_the_fermi_level_percent": {"In 5p": 14, "In 5s": 4, "Zn 3d": 2, "the rest": 80}, "states_at_the_fermi_level_per_eV_per_atom_of_its_element": {"Zn 3d": 0.009, "In 5s": 0.097, "In 5p": 0.35}}, "structure": {"cell": {"a": 7.97}, "sites": [["Zn", "4a", 0, 0, 0], ["Zn", "24d", 0, 0.25, 0.25], ["In", "4b", 0.5, 0.5, 0.5]], "relaxed_in": "r²SCAN", "starting_structure": "a calculated one from the Alexandria database"}, "ground_state": {"method": "r²SCAN", "program": "our DFT code", "energy_above_hull_meV_per_atom": 102, "magnetic_order": "none"}, "notes_on_the_results": {"notes": ["Within 1.5 eV of the Fermi level the density of states, per eV and atom and averaged over about 0.1 eV, is highest (0.33) at −0.55 eV. Within 1.5 eV of the Fermi level it is lowest (0.26) at +0.90 eV.", "The rest of the states lies in shells that aren't named, such as most elements' outer s, or in no orbital, as between the atoms. At the Fermi level it is so large that the named shells are a poor description. Most metals' empty p shells aren't projected on, so their neighbours' counts and shares take in part of that weight."]}, "run_times": {"this_property": ["Our DFT code, r²SCAN single point with density of states (8 atoms, 8×8×8 k-mesh, 14×14×14 k-mesh for the density of states): 21 s on 4 vCPUs (Intel Xeon)."]}}